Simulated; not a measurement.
{"formula": "Ba2Ga3Sn", "space_group": "Fmmm", "property": "optical response and colour of a metal", "method": {"name": "r²SCAN", "program": "dft", "known_error": "In our tests on 21 metals, its reflectance near 633 nm missed the measured one by 4 percentage points in the median, but by 19 to 28 in copper, TiN and AuAl₂, and in an earlier test by 38 in VN."}, "notes": ["The spectrum is that of independent particles, without local fields or spin–orbit coupling. The free electrons' damping isn't calculated, but taken as 0.1 eV. The transitions between bands are smeared by 0.1 eV, and their lifetimes, which would smooth peaks and dips, are left out.", "A reflectance is a flat surface's at normal incidence, and the colour is that of its mirror reflection in daylight. They and ε are means over polarisations. The film is free-standing and has that mean ε, and the sunlight is AM1.5G. The sphere is far smaller than the wavelength, and a value for a range is a mean over photon energy. The dip is the lowest clear local minimum from 390 to 750 nm, and its place is only rough.", "The lowest plasmon is taken as the first energy at which ε₁ rises through zero with an ε₂ under 2, or under 5 if that zero is sharp. The strongest peak of energy loss can lie far higher. Over 8 eV ε₁ often grazes zero, so the plasmon can be many eV wide, and another zero could have counted. Its energy hasn't been tested against measurement."], "structure": {"cell": {"a": 9.021, "b": 10.358, "c": 15.627}, "sites": [["Ba", "8f", 0.25, 0.25, 0.25], ["Ba", "8h", 0, 0.241, 0], ["Ga", "8i", 0, 0, 0.3414], ["Ga", "16n", 0.2388, 0, 0.4204], ["Sn", "8i", 0, 0, 0.168]], "relaxed_in": "r²SCAN", "starting_structure": "a calculated one from the Alexandria database"}, "values": {"unscreened_plasma_energy_of_free_electrons_eV": 1.64, "least_unscreened_plasma_energy_over_polarisations_eV": 1.29, "polarisation_of_plasmon_and_onset": "along a", "lowest_plasmon_eV": 10.6, "interband_onset_eV": null, "reflectance_percent": {"450 nm": 42, "550 nm": 39, "633 nm": 49, "650 nm": 50}, "permittivity_at_633_nm": {"ε1": 0.2, "ε2": 17}, "dip_in_reflectance": {"wavelength_nm": 520, "reflectance_percent": 37}, "interband_ε2": {"0.5 eV": 40, "0.75 eV": 17, "1 eV": 12, "1.25 eV": 13, "1.5 eV": 22, "2 eV": 16, "3 eV": 14, "5 eV": 7.7}, "colour_CIELAB": {"L*": 71, "a*": 9, "b*": -1, "C*": 9}, "sunlight_absorbed_by_an_opaque_piece_percent": 55, "daylight_through_a_10_nm_film_percent": 35, "width_of_hyperbolic_range_eV": 0.0, "absorption_of_a_small_sphere_in_water_um2_per_um3": {"400 to 700 nm": 13, "700 to 1350 nm": 4.1}, "mean_interband_ε2_from_800_to_2500_nm": 18}, "ground_state": {"method": "r²SCAN", "program": "dft", "energy_above_hull_meV_per_atom": 0, "magnetic_order": "none"}, "notes_on_the_results": {"notes": ["The free electrons' plasma energy is 1.64 eV (1.8 along a, 1.3 along b and 1.8 along c). The plasmon is given for light polarised along a, where the crystal conducts best. That polarisation's ε₁ first rises through zero at 0.23 eV, but with an ε₂ of 33 that is too damped to count as a plasmon. The lowest zero that is sharp, or has little loss, is the plasmon at 10.60 eV.", "Up to 8 eV, the mean ε₂ of the transitions between bands has local peaks of 42 at 0.5 eV, 22 at 1.6 eV and 16 at 2.9 eV. For light polarised along a, the ε₂ of the transitions between bands is already over 1 at 0.3 eV, the lowest energy that is looked at, so no onset is given. A clear window, in which it stays under 1 just above the plasmon, is looked for only where the plasmon lies under 5 eV.", "At 633 nm, by axis, ε is −2.3 + 22i along a, 6.4 + 7.7i along b and −3.5 + 22i along c. Depending on the polarisation, it reflects 57% along a, 32% along b and 58% along c, a contrast of 27 points by the unrounded values.", "Between 0.5 and 5 eV, a small sphere of it in water absorbs with its most prominent peak at 2.24 eV, where its cross-section for each volume is 15 μm² per μm³ and ε is 0.66 + 13i for the polarisation that absorbs most. By 5 eV that cross-section has risen further, to 78. The sphere's plasmon needs ε₁ near −3.5 and a small ε₂.", "From 2.86 eV to 5.07 eV, ε₁ is negative for one polarisation and positive for another, and that is the widest of several such stretches. But to count as hyperbolic it has to be larger in size than ε₂ in both, and no such range is 0.05 eV wide. Within that stretch it comes nearest at 3.80 eV, where ε is −4.8 + 8.8i along a, 6.9 + 8.7i along b and −5.4 + 8.6i along c."]}, "run_times": {"this_property": ["r²SCAN single point with independent-particle optics (12 atoms, 189 k-points, 193 bands, k·p interpolation between the k-points): 4.2 min on 4 vCPUs (AMD EPYC)."]}}